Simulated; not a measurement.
{"formula": "Ni9Pd2Pt", "space_group": "P4/mmm", "property": "magnetic moments under pressure", "method": {"name": "r²SCAN, from cells of slightly less and more volume with the shape and atoms relaxed, at 0 K", "program": "dft", "known_error": "In our tests of r²SCAN on three strongly magnetic metals, the net moment's fall with pressure was within 12% of the measured one in two of them, but three times too small in YFe₂, and in 29 crystals whose d ln m/d ln V was 1 or more, another meta-GGA found no magnetic order in half, and typically differed by a factor of two in the rest."}, "notes": ["The values leave out spin–orbit coupling.", "The remaining notes are on the crystal's structure and ground state.", "r²SCAN can give a metal moments that are too large, or that the real one lacks, and can choose the wrong order."], "caution": "Some of these results are doubtful; see the notes after them.", "structure": {"cell": {"a": 3.616, "c": 10.826}, "sites": [["Ni", "1a", 0, 0, 0], ["Ni", "2e", 0, 0.5, 0.5], ["Ni", "2g", 0, 0, 0.3333], ["Ni", "4i", 0, 0.5, 0.1668], ["Pd", "2h", 0.5, 0.5, 0.3342], ["Pt", "1c", 0.5, 0.5, 0]], "relaxed_in": "r²SCAN", "starting_structure": "a calculated one from the Alexandria database"}, "values": {"log_moment_slope_with_log_volume": 0.61, "hydrostatic_bulk_modulus_GPa": 211}, "ground_state": {"method": "r²SCAN", "program": "dft", "energy_above_hull_meV_per_atom": 28, "magnetic_order": "ferromagnetic"}, "notes_on_the_results": {"notes": ["With 2% less and more volume (steps of 0.02 in ln V), and the shape and atoms relaxed, in the same magnetic order, the pressure changes by +4.43 and −3.99 GPa, which is a bulk modulus of 211 GPa. Each 1% of volume changes a by 0.34% and c by 0.33%.", "The integral of the spin density's size, which is 0.84 μB per atom, changes by −1.17% when squeezed and by +1.26% when stretched, so d ln m/d ln V is 0.61. The net moment changes by −0.070 and +0.080 μB per formula unit.", "Its elastic constants didn't settle whether the structure is mechanically stable, and these results are for it with its symmetry kept."]}, "run_times": {"this_property": ["r²SCAN relaxation in a fixed cell, 5 runs (12 atoms, 588 k-points, spin-polarised): from 16 s (3 steps) to 72 s (4 steps) on 16 vCPUs, summing to 3.8 min."]}}